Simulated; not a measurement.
{"defect": "a vacancy of Ga", "place": "4.2 Å into the Al₀.₂₅Ga₀.₇₅N from interface 1, the Ga face, (0001), of GaN under Al₀.₂₅Ga₀.₇₅N", "stack": "Al₀.₂₅Ga₀.₇₅N on GaN(0001)", "series": ["the Ga vacancy in a stack of Al₀.₂₅Ga₀.₇₅N on GaN(0001), by its depth at interface 1, the Ga face, (0001), of GaN under Al₀.₂₅Ga₀.₇₅N"], "model": "The clean cell has 320 atoms and is 12.7 × 11.0 Å in the plane. It repeats 13 Å of GaN and 13 Å of Al₀.₂₅Ga₀.₇₅N, with no vacuum. The cell is a coherent (0001) superlattice of 13 Å of GaN and 13 Å of Al₀.₂₅Ga₀.₇₅N, with GaN's r²SCAN lattice constant in the plane (a = 3.184 Å). The Al₀.₂₅Ga₀.₇₅N is stretched by 0.7%. An alloy is ordered, so that each site's four neighbours have their sublattice's mean composition, and its band edges differ somewhat from a random one's. The stack has no carriers to screen its interfaces' polarisation charges, so each layer has a field, and there is no electron gas. It was built from the ideal lattices, and r²SCAN relaxed its atoms and its period.", "method": "Plane-wave PAW DFT in our DFT code, with waves that fade out about a cutoff of 510 eV and end at 561, the one k-point (¼, ¼, ¼) and 0.01 eV of Gaussian smearing. The meta-GGA r²SCAN and the screened hybrid HSE06 each relaxed all the atoms, at a fixed lattice. The learned potential PET-MAD, which knows no charge, relaxed 86 starts near this site and proposed 28 forms. Rough neutral single points, and then the relaxed states' orbitals, suggested which charges could be stable with the Fermi level between about -0.2 and 3.5 eV on HSE06's scale below. No charge past ±4 was tried, nor past ±2 in a cell that differs from the clean one only by an O atom or an added H. r²SCAN relaxed the likeliest forms, and some that were built by rule, with the charge +4, +3, +2, +1, 0, −1, −2 or −3. In each charge that it held, it also relaxed any new form among the lowest two that another learned potential found from those forms and 32 or more distortions. That search had two rounds, whose starts and forms are counted together, repeats included. The second had more and other distortions, and handed up to twice as many forms to r²SCAN. HSE06 relaxed the lowest of them and further starts, with the charge +4, +3, +2, +1, 0, −1, −2 or −3. Each charge's lowest state was then solved again, in every functional, with a free spin and a search for lower electronic states. A charge counts only if it stays at the defect. Its periodic images are removed by this study's own solution of Komsa and Pasquarello's model, with a Gaussian charge and a fitted dipole between layers of calculated permittivity, lined up at the far atoms. As a check, HSE06 relaxed each state again in a cell of twice the area, without that search. A layer's band edges are calculated apart, in the same functional on a k-mesh, and lined up by the potential at its inner atoms. They are the bulk material's, and lack a thin layer's confinement, though a monolayer's are those of the lone sheet. A crystal's have r²SCAN's shift from spin–orbit coupling, which nothing else has, and a glass's lie in the tails of its bands. No energy has vibrations or temperature.", "known_errors": "Against 10 measured levels of dangling bonds at Si and SiC under SiO₂, HSE06 was 0.58 eV off on average (28% of the gap). That failed our check, as it did no better between like cases than predicting no change. On Si its +1/0 levels were on average 0.31 eV too low (28%), and its 0/−1 levels 0.13 eV too high (12%). On SiC those of a C adatom over a second-layer C, which may not be the measured centre, were 2.01 eV too high (62%). Against 46 measured levels of main-group defects in bulk crystals, placed in the middle of such stacks' channels, HSE06 gave a value for 43, and was 0.13 eV off on average (7% of the gap). That missed our marks, but beat predicting no change between like cases. Against 24 measured levels of transition metals placed likewise, HSE06 was 0.18 eV off on average (13% of the gap). That passed our check. Against 7 measured valence offsets of heterojunctions, HSE06 was 0.12 eV off on average (23% of their size). That missed our marks, but beat predicting no change between like cases. HSE06's isotropic hyperfine couplings were a median of 22% from 9 measured ones. That missed our marks, but beat predicting no change between like cases. A 4×4 k-mesh moved r²SCAN's formation energies of seven defects by up to 0.03 eV (about 1%) in a stack on Si that is 12 Å wide, and a Si vacancy's by 0.18 eV (about 5%) in one of 11 Å. The search for forms had one round unless the method says two, and it can miss a lower one, above all in a glass. After one round, a harder search put some charge over 0.1 eV lower in r²SCAN in 18 of 70 random defects, by 0.55 eV on average (19% of those formation energies) and up to 1.3. After two, a third round did so in 8 of 50 others, by 0.47 eV on average (23% of those formation energies) and up to 1.0. A state with fewer than two unpaired electrons had our DFT code's light search for lower electronic states, and its standard one lowered none of 180 such states. In 139 defects, VASP's r²SCAN levels on the same structures differed by 0.02 eV on average (0.8% of the first layer's HSE06 gap).", "notes": ["In HSE06's charge +4, +3 and +2 a neighbouring N has moved into the vacant site and left its own, which makes another defect. So a level between such a charge and another joins two different defects.", "A cell of twice the area moves HSE06's energy of charge +4 by +0.18 eV and +3 by +0.18 eV, so the values aren't converged to better than that.", "HSE06's charge +1 has opposed spins, and is a broken-symmetry state."], "conventions": "Edges, levels and orbitals count from each functional's own valence edge of GaN, where that layer comes nearest to the defect. A formation energy has the Fermi level there, and exchanges atoms with α-Ga. A solid element has its r²SCAN structure, a dense k-mesh, and no spin unless it's Cr, Mn, Fe, Co or Ni. A hybrid's energy for a metal is a doubtful zero, as the program often warned there of an unstable state, and its search lowered Co and Ni by 0.1 to 0.3 eV an atom. Atoms keep their numbers in the clean stack. The near atoms' places count from the defect's centre, with z across the layers. Each is at its periodic image nearest that, so a bond may cross the cell's edge. An IAO charge is an atom's charge in our DFT code's intrinsic atomic orbitals. A distortion includes any shift of whole layers against each other, which so small a cell can exaggerate.", "the_site_in_the_clean_stack_in_HSE06": {"atoms": [{"atom": "Ga223", "bonds_angstrom": ["N 1.951", "N 1.955", "N 1.955", "N 1.958"], "bond_angles_degrees": [108.4, 108.4, 109.2, 109.2, 109.5, 112.1], "iao_charge": 0.85}], "distances_between_its_neighbours_angstrom": [3.17, 3.17, 3.18, 3.18, 3.19, 3.24]}, "band_edges_eV": {"HSE06": {"GaN": {"valence": 0.0, "conduction": 3.21}, "Al₀.₂₅Ga₀.₇₅N": {"valence": -0.18, "conduction": 3.54}}, "HISS": {"GaN": {"valence": 0.0, "conduction": 4.06}, "Al₀.₂₅Ga₀.₇₅N": {"valence": -0.2, "conduction": 4.4}}, "TASK": {"GaN": {"valence": 0.0, "conduction": 3.11}, "Al₀.₂₅Ga₀.₇₅N": {"valence": -0.18, "conduction": 3.49}}, "r²SCAN": {"GaN": {"valence": 0.0, "conduction": 2.36}, "Al₀.₂₅Ga₀.₇₅N": {"valence": -0.17, "conduction": 2.72}}, "G₀W₀ from HSE06, in the bulk crystal, on HSE06's scale, with no like correction to the defect's levels": {"known_error": "G₀W₀'s edges aren't shown to be better than the hybrids'. It has no vertex terms or vibrations, its gap of Si is 1.41 eV, or 26% over the 1.12 measured at room temperature, and a start from r²SCAN made seven crystals' gaps 6 to 15% narrower.", "GaN": {"valence": -0.8, "conduction": 3.11}, "Al₀.₂₅Ga₀.₇₅N": {"valence": -1.01, "conduction": 3.47}}}, "lowest held charges as the Fermi level rises through the gap of GaN": {"HSE06": ["+4", "+3", "0", "−1", "−2", "−3"], "HISS": ["+4", "+3", "+1", "0", "−1", "−2", "−3"], "TASK": ["+3", "0", "−1", "−2", "−3"], "r²SCAN": ["+3", "0", "−1", "−2", "−3"]}, "charge_transition_levels": [{"charges": "+4/+3", "eV": {"HSE06": 0.07, "HISS": 0.52, "TASK": -0.47, "r²SCAN": -0.43}, "against GaN": {"in the gap": ["HSE06", "HISS"], "under the valence edge": ["TASK", "r²SCAN"]}, "in_HSE06": {"both_charges_can_be_the_lowest": true, "mass_weighted_distortion_angstrom_root_u": 1.9, "from the edges of GaN, eV": {"over_valence": 0.07, "under_conduction": 3.14}, "from the edges of Al₀.₂₅Ga₀.₇₅N, eV": {"over_valence": 0.25, "under_conduction": 3.46}, "at the fixed atoms of charge +4": {"vertical_level_eV": 0.79, "relaxation_energy_eV": 0.72}, "eV in a cell of twice the area": 0.08}}, {"charges": "+3/+2", "eV": {"HSE06": 1.06, "HISS": 1.39, "TASK": 0.53, "r²SCAN": 0.45}, "against GaN": {"in the gap": ["HSE06", "HISS", "TASK", "r²SCAN"]}, "in_HSE06": {"both_charges_can_be_the_lowest": false, "mass_weighted_distortion_angstrom_root_u": 4.2, "note": "The two charges differ in their bonds, so the distortion and any relaxation energy include that rebonding, which may have a barrier.", "from the edges of GaN, eV": {"over_valence": 1.06, "under_conduction": 2.15}, "from the edges of Al₀.₂₅Ga₀.₇₅N, eV": {"over_valence": 1.23, "under_conduction": 2.48}, "at the fixed atoms of charge +3": {"vertical_level_eV": 2.14, "relaxation_energy_eV": 1.08}, "at the fixed atoms of charge +2": {"vertical_level_eV": -0.06, "relaxation_energy_eV": 1.12}, "eV in a cell of twice the area": 1.02}}, {"charges": "+3/0", "eV": {"HSE06": 0.81, "HISS": 1.07, "TASK": 0.08, "r²SCAN": 0.05}, "against GaN": {"in the gap": ["HSE06", "HISS", "TASK", "r²SCAN"]}, "in_HSE06": {"both_charges_can_be_the_lowest": true, "mass_weighted_distortion_angstrom_root_u": 11.6, "note": "The two charges differ in their bonds, so the distortion and any relaxation energy include that rebonding, which may have a barrier.", "from the edges of GaN, eV": {"over_valence": 0.81, "under_conduction": 2.4}, "from the edges of Al₀.₂₅Ga₀.₇₅N, eV": {"over_valence": 0.98, "under_conduction": 2.73}, "eV in a cell of twice the area": 0.75}}, {"charges": "+2/+1", "eV": {"HSE06": 0.67, "HISS": 0.39, "TASK": -0.31, "r²SCAN": -0.31}, "against GaN": {"in the gap": ["HSE06", "HISS"], "under the valence edge": ["TASK", "r²SCAN"]}, "in_HSE06": {"both_charges_can_be_the_lowest": false, "mass_weighted_distortion_angstrom_root_u": 11.0, "note": "The two charges differ in their bonds, so the distortion and any relaxation energy include that rebonding, which may have a barrier.", "from the edges of GaN, eV": {"over_valence": 0.67, "under_conduction": 2.54}, "from the edges of Al₀.₂₅Ga₀.₇₅N, eV": {"over_valence": 0.85, "under_conduction": 2.87}, "at the fixed atoms of charge +2": {"vertical_level_eV": 2.78, "relaxation_energy_eV": 2.11}, "eV in a cell of twice the area": 0.53}}, {"charges": "+1/0", "eV": {"HSE06": 0.69, "HISS": 1.43, "TASK": 0.02, "r²SCAN": 0.02}, "against GaN": {"in the gap": ["HSE06", "HISS", "TASK", "r²SCAN"]}, "in_HSE06": {"both_charges_can_be_the_lowest": false, "mass_weighted_distortion_angstrom_root_u": 1.4, "from the edges of GaN, eV": {"over_valence": 0.69, "under_conduction": 2.52}, "from the edges of Al₀.₂₅Ga₀.₇₅N, eV": {"over_valence": 0.87, "under_conduction": 2.84}, "at the fixed atoms of charge +1": {"vertical_level_eV": 1.06, "relaxation_energy_eV": 0.36}, "at the fixed atoms of charge 0": {"vertical_level_eV": 0.34, "relaxation_energy_eV": 0.35}, "eV in a cell of twice the area": 0.7}}, {"charges": "0/−1", "eV": {"HSE06": 1.4, "HISS": 1.69, "TASK": 0.88, "r²SCAN": 0.94}, "against GaN": {"in the gap": ["HSE06", "HISS", "TASK", "r²SCAN"]}, "in_HSE06": {"both_charges_can_be_the_lowest": true, "mass_weighted_distortion_angstrom_root_u": 2.0, "from the edges of GaN, eV": {"over_valence": 1.4, "under_conduction": 1.81}, "from the edges of Al₀.₂₅Ga₀.₇₅N, eV": {"over_valence": 1.58, "under_conduction": 2.13}, "at the fixed atoms of charge 0": {"vertical_level_eV": 2.0, "relaxation_energy_eV": 0.59}, "at the fixed atoms of charge −1": {"vertical_level_eV": 0.87, "relaxation_energy_eV": 0.54}, "eV in a cell of twice the area": 1.4}}, {"charges": "−1/−2", "eV": {"HSE06": 1.76, "HISS": 2.2, "TASK": 1.27, "r²SCAN": 1.31}, "against GaN": {"in the gap": ["HSE06", "HISS", "TASK", "r²SCAN"]}, "in_HSE06": {"both_charges_can_be_the_lowest": true, "mass_weighted_distortion_angstrom_root_u": 1.6, "from the edges of GaN, eV": {"over_valence": 1.76, "under_conduction": 1.45}, "from the edges of Al₀.₂₅Ga₀.₇₅N, eV": {"over_valence": 1.94, "under_conduction": 1.77}, "at the fixed atoms of charge −1": {"vertical_level_eV": 2.39, "relaxation_energy_eV": 0.62}, "at the fixed atoms of charge −2": {"vertical_level_eV": 1.23, "relaxation_energy_eV": 0.54}, "eV in a cell of twice the area": 1.81}}, {"charges": "−2/−3", "eV": {"HSE06": 2.18, "HISS": 2.67, "TASK": 1.68, "r²SCAN": 1.69}, "against GaN": {"in the gap": ["HSE06", "HISS", "TASK", "r²SCAN"]}, "in_HSE06": {"both_charges_can_be_the_lowest": true, "mass_weighted_distortion_angstrom_root_u": 1.6, "from the edges of GaN, eV": {"over_valence": 2.18, "under_conduction": 1.03}, "from the edges of Al₀.₂₅Ga₀.₇₅N, eV": {"over_valence": 2.36, "under_conduction": 1.36}, "at the fixed atoms of charge −2": {"vertical_level_eV": 2.9, "relaxation_energy_eV": 0.72}, "at the fixed atoms of charge −3": {"vertical_level_eV": 1.61, "relaxation_energy_eV": 0.57}, "eV in a cell of twice the area": 2.17}}], "U = E(q+1) + E(q−1) − 2E(q), in eV, by q": {"+3": {"HSE06": 0.98, "HISS": 0.88, "TASK": 1.0, "r²SCAN": 0.87}, "+2": {"HSE06": -0.39, "HISS": -1.0, "TASK": -0.84, "r²SCAN": -0.76}, "+1": {"HSE06": 0.02, "HISS": 1.04, "TASK": 0.33, "r²SCAN": 0.33}, "0": {"HSE06": 0.71, "HISS": 0.25, "TASK": 0.86, "r²SCAN": 0.92}, "−1": {"HSE06": 0.36, "HISS": 0.52, "TASK": 0.38, "r²SCAN": 0.37}, "−2": {"HSE06": 0.41, "HISS": 0.47, "TASK": 0.41, "r²SCAN": 0.38}}, "charge_states": [{"charge": "+4", "formation_energy_eV": {"HSE06": 5.35, "HISS": 4.38, "r²SCAN": 7.71}, "in_HSE06": {"net_spin_moment_mu_B": 1, "atoms": [{"atom": "N195", "bonds_angstrom": {"N239": 1.263, "N204": 1.392}, "bond_angles_degrees": [120.7], "iao_charge": 0.08, "iao_charge_in_the_clean_stack": -0.91}, {"atom": "N204", "bonds_angstrom": {"N195": 1.392, "Al212": 2.006, "Ga216": 2.079, "Ga188": 2.146}, "bond_angles_degrees": [100.1, 100.7, 103.0, 108.4, 118.8, 124.0], "iao_charge": -0.56, "iao_charge_in_the_clean_stack": -0.91}, {"atom": "N198", "bonds_angstrom": {"Al210": 1.88, "Ga218": 1.936, "Ga182": 1.953}, "bond_angles_degrees": [113.4, 114.7, 119.3], "iao_charge": -0.63, "iao_charge_in_the_clean_stack": -0.91}, {"atom": "N239", "bonds_angstrom": {"N195": 1.263, "Ga252": 2.043, "Al243": 2.09}, "bond_angles_degrees": [109.8, 117.3, 118.8], "iao_charge": -0.39, "iao_charge_in_the_clean_stack": -0.91}, {"atom": "Al179", "bonds_angstrom": {"N167": 1.839, "N175": 1.84, "N171": 1.842, "N131": 2.233}, "bond_angles_degrees": [94.2, 94.4, 94.5, 119.0, 119.2, 120.1], "iao_charge": 1.13, "iao_charge_in_the_clean_stack": 1.08}, {"atom": "Ga215", "bonds_angstrom": {"N206": 1.864, "N203": 1.869, "N231": 1.877}, "bond_angles_degrees": [115.9, 116.5, 122.0], "iao_charge": 0.92, "iao_charge_in_the_clean_stack": 0.85}, {"atom": "Ga219", "bonds_angstrom": {"N208": 1.866, "N199": 1.871, "N235": 1.875}, "bond_angles_degrees": [115.5, 115.6, 121.7], "iao_charge": 0.9, "iao_charge_in_the_clean_stack": 0.85}, {"atom": "Ga246", "bonds_angstrom": {"N262": 1.87, "N234": 1.873, "N226": 1.88}, "bond_angles_degrees": [116.7, 117.0, 118.6], "iao_charge": 0.9, "iao_charge_in_the_clean_stack": 0.85}], "distances_across_the_defect_angstrom": {"N195–N239": 1.26, "N195–N204": 1.39, "N204–N239": 2.31, "N195–N198": 2.93, "N198–N239": 3.39, "N204–N198": 3.39}, "new_bonds_angstrom": {"N131–Al179": 2.23, "N195–N204": 1.39, "N195–N239": 1.26}, "broken_bonds_angstrom": {"Al179–N195": 4.01, "N195–Ga215": 3.8, "N195–Ga219": 3.04, "N239–Ga246": 2.92}, "largest_move_of_a_host_atom_angstrom": {"within 5 Å": 2.02, "beyond": 0.21}, "hirshfeld_spins": {"N198": 0.75}, "hyperfine_couplings_MHz": [{"atom": "Ga218", "isotope": "Ga-69", "isotropic": -110.1, "principal_values": [-112.0, -110.3, -108.0]}, {"atom": "N198", "isotope": "N-14", "isotropic": 30.6, "principal_values": [-8.5, -7.9, 108.3]}, {"atom": "Ga182", "isotope": "Ga-69", "isotropic": -95.9, "principal_values": [-101.4, -97.4, -89.0]}, {"atom": "Al210", "isotope": "Al-27", "isotropic": -31.3, "principal_values": [-32.9, -32.2, -28.7]}], "localised_orbitals": [{"eV": 0.67, "spin": "down", "filling": 0.0, "share_on_the_near_atoms": 0.83, "largest_shares": {"N198": 0.66}}, {"eV": 1.52, "spin": "up", "filling": 0.0, "share_on_the_near_atoms": 0.82, "largest_shares": {"N195": 0.32, "N239": 0.23, "N204": 0.08, "Ga246": 0.06}}, {"eV": 1.55, "spin": "down", "filling": 0.0, "share_on_the_near_atoms": 0.81, "largest_shares": {"N195": 0.3, "N239": 0.21, "N204": 0.07, "Ga246": 0.07}}], "included_correction_for_periodic_images_eV": 1.37, "near_atoms_angstrom": {"N195": [0.21, 0.64, 0.22], "N239": [0.15, 0.46, 1.47], "N204": [1.42, 0.92, -0.4], "N198": [-0.02, -2.13, -0.7], "Ga188": [1.52, 0.9, -2.55], "Al243": [-1.61, 0.99, 2.47], "N175": [-0.03, -0.02, -3.19], "Ga216": [3.21, -0.04, 0.06], "Ga182": [-0.01, -1.87, -2.64], "Al210": [-1.64, -2.8, -0.01], "Ga218": [1.66, -2.79, 0.0], "Al212": [1.61, 2.86, 0.04], "Ga252": [1.78, 1.02, 2.57], "Ga246": [0.03, -2.19, 2.66], "Ga219": [-1.57, 3.11, 0.09], "Ga215": [-3.49, -0.19, 0.08], "N231": [-3.11, 0.02, 1.91], "N226": [-1.58, -2.76, 1.87], "N206": [-3.16, -1.88, -0.63], "N235": [-1.58, 2.78, 1.94], "N208": [0.05, 3.69, -0.62], "N234": [1.64, -2.81, 1.95], "Al179": [-1.62, 0.91, -3.34], "N171": [-1.6, 2.74, -3.19], "N167": [-3.2, -0.01, -3.2], "N262": [0.0, -1.86, 4.51], "N199": [-3.21, 3.64, -0.63], "N203": [-4.79, 0.95, -0.63], "N131": [-1.6, 0.91, -5.57]}}, "change of HSE06's formation energy in a cell of twice the area, eV": 0.18, "higher_forms_without_the_electronic_search": {"r²SCAN": [{"eV_higher": 0.22, "net_spin_moment_mu_B": 1, "new_bonds_angstrom": {"N195–N204": 1.41, "N204–N239": 1.28}, "broken_bonds_angstrom": {"Ga188–N204": 3.71, "N204–Al212": 3.1, "N204–Ga216": 3.81, "N239–Ga246": 2.87}}, {"eV_higher": 0.47, "net_spin_moment_mu_B": 1, "new_bonds_angstrom": {"N198–N204": 1.4, "N204–N239": 1.28}, "broken_bonds_angstrom": {"Ga188–N204": 3.75, "N204–Al212": 3.83, "N204–Ga216": 3.13, "N239–Al243": 2.8}}]}}, {"charge": "+3", "formation_energy_eV": {"HSE06": 5.42, "HISS": 4.9, "r²SCAN": 7.28}, "in_HSE06": {"net_spin_moment_mu_B": 0, "atoms": [{"atom": "N195", "bonds_angstrom": {"N239": 1.263, "N204": 1.396}, "bond_angles_degrees": [120.5], "iao_charge": 0.1, "iao_charge_in_the_clean_stack": -0.91}, {"atom": "N204", "bonds_angstrom": {"N195": 1.396, "Al212": 1.99, "Ga216": 2.075, "Ga188": 2.142}, "bond_angles_degrees": [99.1, 100.1, 103.5, 109.3, 118.6, 124.5], "iao_charge": -0.56, "iao_charge_in_the_clean_stack": -0.91}, {"atom": "N198", "bonds_angstrom": {"Al210": 1.801, "Ga218": 1.863, "Ga182": 1.873}, "bond_angles_degrees": [109.6, 111.4, 116.3], "iao_charge": -1.0, "iao_charge_in_the_clean_stack": -0.91}, {"atom": "N239", "bonds_angstrom": {"N195": 1.263, "Ga252": 2.028, "Al243": 2.059}, "bond_angles_degrees": [111.2, 117.0, 118.1], "iao_charge": -0.39, "iao_charge_in_the_clean_stack": -0.91}, {"atom": "Al179", "bonds_angstrom": {"N175": 1.829, "N167": 1.837, "N171": 1.841, "N131": 2.321}, "bond_angles_degrees": [92.6, 92.8, 92.8, 119.5, 119.9, 119.9], "iao_charge": 1.13, "iao_charge_in_the_clean_stack": 1.08}, {"atom": "Ga215", "bonds_angstrom": {"N206": 1.86, "N203": 1.876, "N231": 1.881}, "bond_angles_degrees": [115.5, 116.4, 122.1], "iao_charge": 0.92, "iao_charge_in_the_clean_stack": 0.85}, {"atom": "Ga219", "bonds_angstrom": {"N208": 1.863, "N199": 1.873, "N235": 1.878}, "bond_angles_degrees": [114.8, 115.8, 121.9], "iao_charge": 0.9, "iao_charge_in_the_clean_stack": 0.85}, {"atom": "Ga246", "bonds_angstrom": {"N234": 1.868, "N226": 1.877, "N262": 1.887}, "bond_angles_degrees": [115.8, 115.9, 119.4], "iao_charge": 0.91, "iao_charge_in_the_clean_stack": 0.85}], "distances_across_the_defect_angstrom": {"N195–N239": 1.26, "N195–N204": 1.4, "N204–N239": 2.31, "N195–N198": 2.83, "N198–N239": 3.27, "N204–N198": 3.28}, "new_bonds_angstrom": {"N131–Al179": 2.32, "N195–N204": 1.4, "N195–N239": 1.26}, "broken_bonds_angstrom": {"Al179–N195": 3.96, "N195–Ga215": 3.79, "N195–Ga219": 2.99, "N239–Ga246": 2.92}, "largest_move_of_a_host_atom_angstrom": {"within 5 Å": 2.01, "beyond": 0.17}, "localised_orbitals": [{"eV": -0.43, "spin": "both", "filling": 1.0, "share_on_the_near_atoms": 0.72, "largest_shares": {"N198": 0.57}}, {"eV": 1.93, "spin": "both", "filling": 0.0, "share_on_the_near_atoms": 0.81, "largest_shares": {"N195": 0.31, "N239": 0.21, "Ga246": 0.07, "N204": 0.07}}, {"eV": 2.47, "spin": "both", "filling": 0.0, "share_on_the_near_atoms": 0.58, "largest_shares": {"Ga215": 0.22, "Ga219": 0.15, "N195": 0.08, "N203": 0.05}}], "included_correction_for_periodic_images_eV": 0.74, "near_atoms_angstrom": {"N195": [0.2, 0.69, 0.24], "N239": [0.14, 0.49, 1.48], "N204": [1.42, 0.94, -0.39], "N198": [-0.03, -2.0, -0.64], "Ga188": [1.5, 0.89, -2.53], "Al243": [-1.6, 0.99, 2.47], "Ga182": [-0.02, -1.88, -2.51], "Ga218": [1.56, -2.75, -0.04], "Al210": [-1.55, -2.76, -0.04], "Ga216": [3.19, -0.05, 0.06], "N175": [-0.03, -0.03, -3.2], "Ga252": [1.77, 1.02, 2.57], "Al212": [1.62, 2.87, 0.04], "Ga246": [0.03, -2.18, 2.63], "Ga219": [-1.56, 3.1, 0.09], "Ga215": [-3.48, -0.2, 0.08], "N231": [-3.11, 0.02, 1.91], "N226": [-1.59, -2.77, 1.87], "N206": [-3.16, -1.89, -0.63], "N208": [0.05, 3.69, -0.61], "N235": [-1.58, 2.79, 1.95], "Al179": [-1.61, 0.9, -3.28], "N234": [1.65, -2.81, 1.94], "N171": [-1.6, 2.74, -3.19], "N167": [-3.2, -0.01, -3.2], "N262": [0.0, -1.86, 4.49], "N199": [-3.21, 3.63, -0.63], "N203": [-4.79, 0.94, -0.62], "N131": [-1.6, 0.9, -5.6]}}, "change of HSE06's formation energy in a cell of twice the area, eV": 0.18, "higher_forms_without_the_electronic_search": {"r²SCAN": [{"eV_higher": 0.2, "net_spin_moment_mu_B": 0, "new_bonds_angstrom": {"N195–N204": 1.42, "N204–N239": 1.28}, "broken_bonds_angstrom": {"Ga188–N204": 3.69, "N204–Al212": 3.07, "N204–Ga216": 3.79, "N239–Ga246": 2.85}}, {"eV_higher": 0.38, "net_spin_moment_mu_B": 0, "new_bonds_angstrom": {"N195–N204": 1.57, "N198–N204": 1.58, "N204–N239": 1.58}, "broken_bonds_angstrom": {"Ga188–N204": 3.67, "N204–Al212": 3.67, "N204–Ga216": 3.65}}, {"eV_higher": 2.72, "net_spin_moment_mu_B": 0, "new_bonds_angstrom": {"N200–N204": 1.71}, "broken_bonds_angstrom": {"N200–Ga222": 3.0}}]}}, {"charge": "+2", "formation_energy_eV": {"HSE06": 6.48, "HISS": 6.29, "r²SCAN": 7.73}, "in_HSE06": {"net_spin_moment_mu_B": 1, "atoms": [{"atom": "N195", "bonds_angstrom": {"N239": 1.429, "N204": 1.448}, "bond_angles_degrees": [119.2], "iao_charge": -0.05, "iao_charge_in_the_clean_stack": -0.91}, {"atom": "N204", "bonds_angstrom": {"N195": 1.448, "Al212": 1.954, "Ga216": 2.041, "Ga188": 2.136}, "bond_angles_degrees": [99.0, 100.7, 102.6, 109.5, 118.6, 124.6], "iao_charge": -0.57, "iao_charge_in_the_clean_stack": -0.91}, {"atom": "N198", "bonds_angstrom": {"Al210": 1.8, "Ga182": 1.862, "Ga218": 1.865}, "bond_angles_degrees": [110.6, 112.2, 117.2], "iao_charge": -0.99, "iao_charge_in_the_clean_stack": -0.91}, {"atom": "N239", "bonds_angstrom": {"N195": 1.429, "Ga252": 1.988, "Al243": 1.988, "Ga246": 2.191}, "bond_angles_degrees": [100.3, 103.4, 107.2, 109.0, 109.6, 126.4], "iao_charge": -0.56, "iao_charge_in_the_clean_stack": -0.91}, {"atom": "Al179", "bonds_angstrom": {"N175": 1.825, "N167": 1.835, "N171": 1.838}, "bond_angles_degrees": [119.8, 119.9, 120.1], "iao_charge": 1.13, "iao_charge_in_the_clean_stack": 1.08}, {"atom": "Ga215", "bonds_angstrom": {"N206": 1.865, "N231": 1.877, "N203": 1.883}, "bond_angles_degrees": [115.4, 117.6, 120.9], "iao_charge": 0.91, "iao_charge_in_the_clean_stack": 0.85}, {"atom": "Ga219", "bonds_angstrom": {"N208": 1.865, "N235": 1.875, "N199": 1.894}, "bond_angles_degrees": [113.9, 116.4, 119.6], "iao_charge": 0.88, "iao_charge_in_the_clean_stack": 0.85}], "distances_across_the_defect_angstrom": {"N195–N239": 1.43, "N195–N204": 1.45, "N204–N239": 2.48, "N195–N198": 2.83, "N198–N239": 3.25, "N204–N198": 3.29}, "new_bonds_angstrom": {"N195–N204": 1.45, "N195–N239": 1.43}, "broken_bonds_angstrom": {"Al179–N195": 3.96, "N195–Ga215": 3.7, "N195–Ga219": 2.94}, "largest_move_of_a_host_atom_angstrom": {"within 5 Å": 1.99, "beyond": 0.15}, "hirshfeld_spins": {"N195": 0.59, "N204": 0.1}, "hyperfine_couplings_MHz": [{"atom": "Ga246", "isotope": "Ga-69", "isotropic": 186.7, "principal_values": [172.2, 172.6, 215.4]}, {"atom": "N195", "isotope": "N-14", "isotropic": 54.2, "principal_values": [16.0, 16.1, 130.4]}, {"atom": "Al212", "isotope": "Al-27", "isotropic": 49.5, "principal_values": [45.8, 46.3, 56.3]}, {"atom": "N204", "isotope": "N-14", "isotropic": 0.5, "principal_values": [-4.7, -3.8, 10.0]}], "localised_orbitals": [{"eV": -0.24, "spin": "up", "filling": 1.0, "share_on_the_near_atoms": 0.71, "largest_shares": {"N198": 0.33, "N195": 0.11, "N239": 0.1, "N204": 0.07}}, {"eV": -0.05, "spin": "down", "filling": 1.0, "share_on_the_near_atoms": 0.77, "largest_shares": {"N198": 0.6}}, {"eV": 0.12, "spin": "up", "filling": 1.0, "share_on_the_near_atoms": 0.82, "largest_shares": {"N198": 0.28, "N195": 0.26, "N239": 0.08, "N204": 0.08}}, {"eV": 2.63, "spin": "down", "filling": 0.0, "share_on_the_near_atoms": 0.6, "largest_shares": {"Ga219": 0.18, "Ga215": 0.16, "N195": 0.14, "N199": 0.04}}, {"eV": 2.64, "spin": "up", "filling": 0.0, "share_on_the_near_atoms": 0.55, "largest_shares": {"Ga215": 0.21, "Ga219": 0.18, "N195": 0.06, "Al179": 0.06}}, {"eV": 2.88, "spin": "down", "filling": 0.0, "share_on_the_near_atoms": 0.8, "largest_shares": {"N195": 0.4, "Ga215": 0.07, "N204": 0.07, "N239": 0.06}}], "included_correction_for_periodic_images_eV": 0.32, "near_atoms_angstrom": {"N195": [0.13, 0.62, 0.3], "N239": [0.12, 0.22, 1.67], "N204": [1.4, 0.9, -0.34], "N198": [-0.03, -2.04, -0.65], "Ga188": [1.49, 0.87, -2.48], "Ga246": [0.05, -1.83, 2.43], "Al243": [-1.54, 0.96, 2.49], "Ga182": [-0.02, -1.9, -2.5], "Ga216": [3.15, -0.06, 0.07], "Al210": [-1.55, -2.78, -0.03], "Ga218": [1.58, -2.77, -0.04], "N175": [-0.04, -0.04, -3.19], "Al212": [1.59, 2.81, 0.06], "Ga252": [1.71, 1.0, 2.58], "Ga219": [-1.54, 3.03, 0.11], "Ga215": [-3.47, -0.21, 0.09], "N231": [-3.1, 0.03, 1.92], "Al179": [-1.61, 0.89, -3.24], "N208": [0.05, 3.68, -0.61], "N235": [-1.57, 2.77, 1.97], "N206": [-3.16, -1.9, -0.63], "N171": [-1.59, 2.72, -3.19], "N167": [-3.2, -0.02, -3.2], "N199": [-3.19, 3.6, -0.61], "N203": [-4.79, 0.93, -0.62]}}, "change of HSE06's formation energy in a cell of twice the area, eV": 0.14, "higher_forms_without_the_electronic_search": {"r²SCAN": [{"eV_higher": 0.19, "net_spin_moment_mu_B": 1, "new_bonds_angstrom": {"N195–N204": 1.47, "N204–N239": 1.45}, "broken_bonds_angstrom": {"Ga188–N204": 3.69, "N204–Al212": 2.98, "N204–Ga216": 3.7}}, {"eV_higher": 0.24, "net_spin_moment_mu_B": 1, "new_bonds_angstrom": {"N198–N204": 1.47, "N204–N239": 1.46}, "broken_bonds_angstrom": {"Ga188–N204": 3.71, "N204–Al212": 3.71, "N204–Ga216": 3.01}}, {"eV_higher": 0.38, "net_spin_moment_mu_B": 1, "new_bonds_angstrom": {"N195–N204": 1.56, "N198–N204": 1.58, "N204–N239": 1.57}, "broken_bonds_angstrom": {"Ga188–N204": 3.45, "N204–Al212": 3.54, "N204–Ga216": 3.46}}, {"eV_higher": 0.47, "net_spin_moment_mu_B": 1, "new_bonds_angstrom": {"N195–N204": 1.25}, "broken_bonds_angstrom": {"N195–Ga215": 3.37, "N204–Ga216": 3.39}}]}}, {"charge": "+1", "formation_energy_eV": {"HSE06": 7.15, "HISS": 6.69, "r²SCAN": 7.42}, "in_HSE06": {"net_spin_moment_mu_B": 0, "atoms": [{"atom": "N195", "bonds_angstrom": {"Al179": 1.902, "Ga215": 1.941, "Ga219": 1.941}, "bond_angles_degrees": [114.6, 116.3, 116.3], "iao_charge": -0.63, "iao_charge_in_the_clean_stack": -0.91}, {"atom": "N204", "bonds_angstrom": {"Al212": 1.895, "Ga216": 1.941, "Ga188": 1.951}, "bond_angles_degrees": [113.2, 115.5, 118.5], "iao_charge": -0.63, "iao_charge_in_the_clean_stack": -0.91}, {"atom": "N198", "bonds_angstrom": {"Al210": 1.895, "Ga218": 1.941, "Ga182": 1.952}, "bond_angles_degrees": [113.2, 115.5, 118.6], "iao_charge": -0.63, "iao_charge_in_the_clean_stack": -0.91}, {"atom": "N239", "bonds_angstrom": {"Al243": 1.907, "Ga246": 1.951, "Ga252": 1.952}, "bond_angles_degrees": [115.0, 116.8, 116.8], "iao_charge": -0.63, "iao_charge_in_the_clean_stack": -0.91}], "distances_across_the_defect_angstrom": {"N198–N239": 3.58, "N204–N239": 3.58, "N195–N239": 3.59, "N195–N198": 3.61, "N195–N204": 3.61, "N204–N198": 3.69}, "largest_move_of_a_host_atom_angstrom": {"within 5 Å": 0.27, "beyond": 0.03}, "hirshfeld_spins": {"N195": 0.75, "N198": -0.75, "N204": -0.75, "N239": 0.74}, "localised_orbitals": [{"eV": 1.26, "spin": "down", "filling": 0.0, "share_on_the_near_atoms": 0.8, "largest_shares": {"N239": 0.34, "N195": 0.34}}, {"eV": 1.3, "spin": "up", "filling": 0.0, "share_on_the_near_atoms": 0.83, "largest_shares": {"N198": 0.35, "N204": 0.34}}, {"eV": 1.71, "spin": "up", "filling": 0.0, "share_on_the_near_atoms": 0.83, "largest_shares": {"N204": 0.37, "N198": 0.36}}], "included_correction_for_periodic_images_eV": 0.1, "near_atoms_angstrom": {"N239": [-0.02, 0.01, 2.2], "N195": [-1.79, 1.03, -0.76], "N198": [-0.03, -2.11, -0.68], "N204": [1.82, 1.08, -0.68], "N175": [-0.02, 0.01, -3.16], "Ga182": [0.0, -1.85, -2.62], "Al243": [-1.64, 0.95, 2.58], "Ga188": [1.6, 0.92, -2.62], "Ga246": [0.0, -1.9, 2.58], "Ga252": [1.65, 0.95, 2.58], "Ga215": [-3.21, -0.03, 0.02], "Ga219": [-1.58, 2.8, 0.02], "Al179": [-1.6, 0.92, -2.65], "Ga218": [1.65, -2.79, 0.02], "Ga216": [3.25, -0.03, 0.02], "Al210": [-1.65, -2.8, 0.02], "Al212": [1.6, 2.83, 0.02]}}, "change of HSE06's formation energy in a cell of twice the area, eV": 0.0, "higher_forms_without_the_electronic_search": {"HSE06": [{"eV_higher": 0.05, "net_spin_moment_mu_B": 4}], "r²SCAN": [{"eV_higher": 0.06, "net_spin_moment_mu_B": 4}, {"eV_higher": 1.05, "net_spin_moment_mu_B": 0, "new_bonds_angstrom": {"N195–N204": 1.41, "N195–N239": 1.37}, "broken_bonds_angstrom": {"Al179–N195": 3.52, "N195–Ga215": 3.37, "N195–Ga219": 3.05}}, {"eV_higher": 1.11, "net_spin_moment_mu_B": 0, "new_bonds_angstrom": {"N195–N204": 1.25}, "broken_bonds_angstrom": {"N195–Ga215": 3.37, "N204–Ga216": 3.39}}, {"eV_higher": 1.3, "net_spin_moment_mu_B": 2, "new_bonds_angstrom": {"N195–N204": 1.47, "N204–N239": 1.45}, "broken_bonds_angstrom": {"Ga188–N204": 3.46, "N204–Al212": 2.88, "N204–Ga216": 3.49}}, {"eV_higher": 1.39, "net_spin_moment_mu_B": 0}, {"eV_higher": 2.23, "net_spin_moment_mu_B": 0, "new_bonds_angstrom": {"N200–N204": 1.71}, "broken_bonds_angstrom": {"N200–Ga222": 3.0}}]}}, {"charge": "0", "formation_energy_eV": {"HSE06": 7.84, "HISS": 8.12, "r²SCAN": 7.44}, "in_HSE06": {"net_spin_moment_mu_B": 3, "atoms": [{"atom": "N195", "bonds_angstrom": {"Al179": 1.876, "Ga215": 1.917, "Ga219": 1.918}, "bond_angles_degrees": [113.8, 115.2, 115.2], "iao_charge": -0.72, "iao_charge_in_the_clean_stack": -0.91}, {"atom": "N204", "bonds_angstrom": {"Al212": 1.876, "Ga216": 1.921, "Ga188": 1.926}, "bond_angles_degrees": [112.4, 114.8, 117.8], "iao_charge": -0.7, "iao_charge_in_the_clean_stack": -0.91}, {"atom": "N198", "bonds_angstrom": {"Al210": 1.875, "Ga218": 1.921, "Ga182": 1.926}, "bond_angles_degrees": [112.4, 114.7, 117.8], "iao_charge": -0.7, "iao_charge_in_the_clean_stack": -0.91}, {"atom": "N239", "bonds_angstrom": {"Al243": 1.879, "Ga246": 1.925, "Ga252": 1.925}, "bond_angles_degrees": [114.2, 116.1, 116.1], "iao_charge": -0.72, "iao_charge_in_the_clean_stack": -0.91}], "distances_across_the_defect_angstrom": {"N195–N239": 3.48, "N198–N239": 3.48, "N204–N239": 3.49, "N195–N198": 3.51, "N195–N204": 3.52, "N204–N198": 3.6}, "largest_move_of_a_host_atom_angstrom": {"within 5 Å": 0.22, "beyond": 0.02}, "hirshfeld_spins": {"N204": 0.62, "N198": 0.62, "N195": 0.59, "N239": 0.58}, "hyperfine_couplings_MHz": [{"atom": "N204", "isotope": "N-14", "isotropic": 11.6, "principal_values": [0.7, 0.8, 33.2]}, {"atom": "N198", "isotope": "N-14", "isotropic": 11.6, "principal_values": [0.7, 0.9, 33.2]}, {"atom": "N195", "isotope": "N-14", "isotropic": 11.9, "principal_values": [1.5, 1.7, 32.5]}, {"atom": "N239", "isotope": "N-14", "isotropic": 11.8, "principal_values": [1.6, 1.7, 32.1]}], "localised_orbitals": [{"eV": 0.49, "spin": "down", "filling": 1.0, "share_on_the_near_atoms": 0.77, "largest_shares": {"N239": 0.19, "N195": 0.18, "N198": 0.15, "N204": 0.15}}, {"eV": 1.81, "spin": "down", "filling": 0.0, "share_on_the_near_atoms": 0.83, "largest_shares": {"N195": 0.22, "N204": 0.21, "N239": 0.18, "N198": 0.13}}, {"eV": 1.87, "spin": "down", "filling": 0.0, "share_on_the_near_atoms": 0.83, "largest_shares": {"N198": 0.41, "N239": 0.16, "N195": 0.15}}, {"eV": 1.9, "spin": "down", "filling": 0.0, "share_on_the_near_atoms": 0.83, "largest_shares": {"N204": 0.34, "N239": 0.19, "N195": 0.18}}], "included_correction_for_periodic_images_eV": 0.0, "near_atoms_angstrom": {"N239": [-0.02, 0.02, 2.14], "N195": [-1.74, 1.01, -0.73], "N198": [-0.03, -2.06, -0.66], "N204": [1.78, 1.06, -0.66], "Ga246": [0.0, -1.87, 2.55], "Ga252": [1.62, 0.93, 2.55], "Al243": [-1.61, 0.93, 2.55], "Ga182": [0.01, -1.83, -2.57], "Ga188": [1.59, 0.91, -2.57], "Al179": [-1.58, 0.91, -2.6], "Ga215": [-3.17, -0.02, 0.02], "Ga219": [-1.57, 2.76, 0.02], "N175": [-0.02, 0.01, -3.18], "Ga218": [1.63, -2.77, 0.02], "Al210": [-1.62, -2.77, 0.02], "Ga216": [3.21, -0.02, 0.02], "Al212": [1.59, 2.8, 0.02]}}, "change of HSE06's formation energy in a cell of twice the area, eV": 0.0, "higher_forms_without_the_electronic_search": {"HSE06": [{"eV_higher": 0.08, "net_spin_moment_mu_B": 1}], "r²SCAN": [{"eV_higher": 0.14, "net_spin_moment_mu_B": 1}]}}, {"charge": "−1", "formation_energy_eV": {"HSE06": 9.25, "HISS": 9.8, "r²SCAN": 8.38}, "in_HSE06": {"net_spin_moment_mu_B": 2, "atoms": [{"atom": "N195", "bonds_angstrom": {"Al179": 1.888, "Ga215": 1.924, "Ga219": 1.926}, "bond_angles_degrees": [116.1, 116.2, 116.3], "iao_charge": -0.64, "iao_charge_in_the_clean_stack": -0.91}, {"atom": "N204", "bonds_angstrom": {"Al212": 1.808, "Ga216": 1.865, "Ga188": 1.871}, "bond_angles_degrees": [109.5, 113.1, 117.0], "iao_charge": -0.97, "iao_charge_in_the_clean_stack": -0.91}, {"atom": "N198", "bonds_angstrom": {"Al210": 1.807, "Ga218": 1.867, "Ga182": 1.872}, "bond_angles_degrees": [109.4, 113.2, 116.9], "iao_charge": -0.97, "iao_charge_in_the_clean_stack": -0.91}, {"atom": "N239", "bonds_angstrom": {"Al243": 1.886, "Ga246": 1.934, "Ga252": 1.934}, "bond_angles_degrees": [115.7, 117.6, 117.6], "iao_charge": -0.64, "iao_charge_in_the_clean_stack": -0.91}], "distances_across_the_defect_angstrom": {"N198–N239": 3.47, "N204–N239": 3.47, "N195–N198": 3.5, "N195–N204": 3.51, "N204–N198": 3.52, "N195–N239": 3.59}, "largest_move_of_a_host_atom_angstrom": {"within 5 Å": 0.25, "beyond": 0.02}, "hirshfeld_spins": {"N195": 0.73, "N239": 0.72}, "hyperfine_couplings_MHz": [{"atom": "N195", "isotope": "N-14", "isotropic": 17.3, "principal_values": [-1.8, -1.7, 55.2]}, {"atom": "N239", "isotope": "N-14", "isotropic": 17.3, "principal_values": [-1.6, -1.5, 55.1]}, {"atom": "N198", "isotope": "N-14", "isotropic": 3.9, "principal_values": [1.9, 2.1, 7.7]}, {"atom": "N204", "isotope": "N-14", "isotropic": 3.9, "principal_values": [1.8, 2.1, 7.6]}], "localised_orbitals": [{"eV": 0.48, "spin": "up", "filling": 1.0, "share_on_the_near_atoms": 0.72, "largest_shares": {"N204": 0.29, "N198": 0.29}}, {"eV": 0.5, "spin": "down", "filling": 1.0, "share_on_the_near_atoms": 0.74, "largest_shares": {"N198": 0.27, "N204": 0.26, "N239": 0.05, "N195": 0.05}}, {"eV": 0.82, "spin": "up", "filling": 1.0, "share_on_the_near_atoms": 0.78, "largest_shares": {"N204": 0.33, "N198": 0.33}}, {"eV": 1.11, "spin": "down", "filling": 1.0, "share_on_the_near_atoms": 0.8, "largest_shares": {"N204": 0.34, "N198": 0.34}}, {"eV": 2.22, "spin": "down", "filling": 0.0, "share_on_the_near_atoms": 0.82, "largest_shares": {"N239": 0.38, "N195": 0.23, "N198": 0.06, "N204": 0.06}}, {"eV": 2.5, "spin": "down", "filling": 0.0, "share_on_the_near_atoms": 0.83, "largest_shares": {"N195": 0.44, "N239": 0.28}}], "included_correction_for_periodic_images_eV": 0.1, "near_atoms_angstrom": {"N198": [-0.05, -2.0, -0.61], "N204": [1.72, 1.04, -0.61], "N195": [-1.79, 1.03, -0.75], "N239": [-0.03, 0.02, 2.2], "Ga182": [0.0, -1.83, -2.48], "Ga188": [1.59, 0.92, -2.48], "Ga218": [1.56, -2.73, -0.02], "Ga216": [3.15, 0.02, -0.02], "Ga246": [0.0, -1.89, 2.53], "Ga252": [1.64, 0.95, 2.53], "N175": [-0.02, 0.01, -3.17], "Al210": [-1.57, -2.77, -0.01], "Al243": [-1.63, 0.94, 2.57], "Ga215": [-3.18, -0.05, 0.02], "Al212": [1.62, 2.75, -0.01], "Ga219": [-1.55, 2.79, 0.02], "Al179": [-1.57, 0.91, -2.62]}}, "change of HSE06's formation energy in a cell of twice the area, eV": -0.01, "higher_forms_without_the_electronic_search": {"r²SCAN": [{"eV_higher": 0.65, "net_spin_moment_mu_B": 0}, {"eV_higher": 2.06, "net_spin_moment_mu_B": 0, "new_bonds_angstrom": {"N200–N204": 1.7}, "broken_bonds_angstrom": {"N200–Ga222": 3.0}}, {"eV_higher": 2.23, "net_spin_moment_mu_B": 0, "new_bonds_angstrom": {"N195–Al243": 2.01, "N239–N259": 1.73}, "broken_bonds_angstrom": {"Al243–N259": 2.68}}]}}, {"charge": "−2", "formation_energy_eV": {"HSE06": 11.01, "HISS": 12.0, "r²SCAN": 9.69}, "in_HSE06": {"net_spin_moment_mu_B": 1, "atoms": [{"atom": "N195", "bonds_angstrom": {"Al179": 1.883, "Ga215": 1.923, "Ga219": 1.926}, "bond_angles_degrees": [115.4, 117.1, 117.3], "iao_charge": -0.62, "iao_charge_in_the_clean_stack": -0.91}, {"atom": "N204", "bonds_angstrom": {"Al212": 1.801, "Ga188": 1.851, "Ga216": 1.857}, "bond_angles_degrees": [111.2, 114.9, 117.0], "iao_charge": -0.98, "iao_charge_in_the_clean_stack": -0.91}, {"atom": "N198", "bonds_angstrom": {"Al210": 1.799, "Ga182": 1.851, "Ga218": 1.859}, "bond_angles_degrees": [111.0, 115.0, 116.8], "iao_charge": -0.98, "iao_charge_in_the_clean_stack": -0.91}, {"atom": "N239", "bonds_angstrom": {"Al243": 1.797, "Ga246": 1.857, "Ga252": 1.857}, "bond_angles_degrees": [114.6, 117.5, 117.5], "iao_charge": -0.98, "iao_charge_in_the_clean_stack": -0.91}], "distances_across_the_defect_angstrom": {"N198–N239": 3.51, "N204–N239": 3.51, "N195–N198": 3.54, "N195–N204": 3.55, "N195–N239": 3.57, "N204–N198": 3.58}, "largest_move_of_a_host_atom_angstrom": {"within 5 Å": 0.26, "beyond": 0.09}, "hirshfeld_spins": {"N195": 0.74}, "hyperfine_couplings_MHz": [{"atom": "N195", "isotope": "N-14", "isotropic": 35.0, "principal_values": [-3.7, -3.2, 112.0]}, {"atom": "Ga215", "isotope": "Ga-69", "isotropic": -105.7, "principal_values": [-107.2, -106.7, -103.2]}, {"atom": "Ga219", "isotope": "Ga-69", "isotropic": -102.5, "principal_values": [-104.2, -103.3, -99.9]}, {"atom": "Al179", "isotope": "Al-27", "isotropic": -28.6, "principal_values": [-30.1, -29.6, -26.0]}], "localised_orbitals": [{"eV": 1.31, "spin": "up", "filling": 1.0, "share_on_the_near_atoms": 0.79, "largest_shares": {"N204": 0.33, "N198": 0.32}}, {"eV": 1.36, "spin": "up", "filling": 1.0, "share_on_the_near_atoms": 0.78, "largest_shares": {"N239": 0.41, "N198": 0.15, "N204": 0.14}}, {"eV": 1.39, "spin": "down", "filling": 1.0, "share_on_the_near_atoms": 0.8, "largest_shares": {"N204": 0.31, "N198": 0.3, "N239": 0.08}}, {"eV": 1.43, "spin": "down", "filling": 1.0, "share_on_the_near_atoms": 0.79, "largest_shares": {"N239": 0.37, "N198": 0.16, "N204": 0.16}}, {"eV": 2.74, "spin": "down", "filling": 0.0, "share_on_the_near_atoms": 0.83, "largest_shares": {"N195": 0.68}}], "included_correction_for_periodic_images_eV": 0.37, "near_atoms_angstrom": {"N198": [-0.04, -2.04, -0.65], "N204": [1.75, 1.06, -0.65], "N239": [-0.04, 0.03, 2.19], "N195": [-1.8, 1.04, -0.76], "Ga252": [1.56, 0.9, 2.51], "Ga246": [0.0, -1.8, 2.51], "Ga182": [0.01, -1.84, -2.49], "Ga188": [1.6, 0.92, -2.49], "Ga218": [1.56, -2.73, -0.01], "Al243": [-1.56, 0.9, 2.58], "Ga216": [3.15, 0.02, -0.01], "Ga215": [-3.17, -0.05, 0.04], "Al210": [-1.56, -2.77, 0.0], "Ga219": [-1.55, 2.77, 0.04], "Al212": [1.62, 2.74, -0.01], "N175": [-0.02, 0.01, -3.18], "Al179": [-1.57, 0.91, -2.62]}}, "change of HSE06's formation energy in a cell of twice the area, eV": 0.03, "higher_forms_without_the_electronic_search": {"r²SCAN": [{"eV_higher": 0.07, "net_spin_moment_mu_B": 1}]}}, {"charge": "−3", "formation_energy_eV": {"HSE06": 13.19, "HISS": 14.67, "r²SCAN": 11.38}, "in_HSE06": {"net_spin_moment_mu_B": 0, "atoms": [{"atom": "N195", "bonds_angstrom": {"Al179": 1.789, "Ga215": 1.84, "Ga219": 1.842}, "bond_angles_degrees": [114.2, 116.2, 116.2], "iao_charge": -0.99, "iao_charge_in_the_clean_stack": -0.91}, {"atom": "N204", "bonds_angstrom": {"Al212": 1.796, "Ga216": 1.846, "Ga188": 1.847}, "bond_angles_degrees": [111.9, 114.6, 118.3], "iao_charge": -0.99, "iao_charge_in_the_clean_stack": -0.91}, {"atom": "N198", "bonds_angstrom": {"Al210": 1.795, "Ga218": 1.846, "Ga182": 1.847}, "bond_angles_degrees": [112.0, 114.6, 118.1], "iao_charge": -0.99, "iao_charge_in_the_clean_stack": -0.91}, {"atom": "N239", "bonds_angstrom": {"Al243": 1.798, "Ga252": 1.847, "Ga246": 1.848}, "bond_angles_degrees": [116.5, 118.8, 118.9], "iao_charge": -0.99, "iao_charge_in_the_clean_stack": -0.91}], "distances_across_the_defect_angstrom": {"N195–N204": 3.53, "N195–N198": 3.53, "N198–N239": 3.58, "N204–N239": 3.58, "N204–N198": 3.61, "N195–N239": 3.62}, "largest_move_of_a_host_atom_angstrom": {"within 5 Å": 0.31, "beyond": 0.05}, "localised_orbitals": [{"eV": 0.98, "spin": "both", "filling": 1.0, "share_on_the_near_atoms": 0.72, "largest_shares": {"N239": 0.17, "N195": 0.15, "N204": 0.15, "N198": 0.14}}, {"eV": 1.68, "spin": "both", "filling": 1.0, "share_on_the_near_atoms": 0.78, "largest_shares": {"N239": 0.41, "N204": 0.12, "N195": 0.11}}, {"eV": 1.75, "spin": "both", "filling": 1.0, "share_on_the_near_atoms": 0.8, "largest_shares": {"N198": 0.39, "N204": 0.22, "N239": 0.07}}, {"eV": 1.83, "spin": "both", "filling": 1.0, "share_on_the_near_atoms": 0.79, "largest_shares": {"N195": 0.4, "N204": 0.18, "N198": 0.09}}], "included_correction_for_periodic_images_eV": 0.84, "near_atoms_angstrom": {"N198": [-0.03, -2.06, -0.64], "N195": [-1.76, 1.02, -0.74], "N204": [1.77, 1.06, -0.64], "N239": [-0.03, 0.02, 2.27], "Ga182": [0.0, -1.82, -2.47], "Ga188": [1.58, 0.91, -2.47], "Ga246": [0.0, -1.82, 2.51], "Ga252": [1.57, 0.91, 2.51], "Ga215": [-3.11, 0.01, 0.0], "Al179": [-1.58, 0.92, -2.52], "Ga219": [-1.57, 2.69, 0.0], "Al243": [-1.56, 0.91, 2.55], "Ga216": [3.15, 0.02, -0.01], "Ga218": [1.56, -2.74, -0.01], "Al210": [-1.56, -2.76, -0.01], "Al212": [1.61, 2.73, -0.01], "N175": [-0.02, 0.02, -3.18]}}, "change of HSE06's formation energy in a cell of twice the area, eV": 0.02}], "agreement_of_the_functionals": {"formation_energies_of_one_sign": "8 of 8"}, "run_times": ["r²SCAN relaxation in our DFT code, 36 runs (319 to 320 atoms): 90 to 1,110 s each on 16 vCPUs (AMD EPYC, AMD EPYC 9755, Intel Xeon, Intel Xeon 6975P-C, Intel Xeon Platinum 8488C).", "search of the defect's forms with the learned potential PET-MAD, 2 runs (319 atoms): 289 to 326 s each on 16 vCPUs (Intel Xeon).", "r²SCAN single point with a search for lower states in our DFT code, 12 runs (319 to 320 atoms): 120 to 683 s each on 32 vCPUs (AMD EPYC, Intel Xeon).", "r²SCAN rough single points on the proposed forms in our DFT code, 4 runs (319 atoms): 234 to 809 s each on 16 vCPUs (Intel Xeon).", "r²SCAN relaxation in our DFT code, 28 runs (319 atoms): 163 to 824 s each on 32 vCPUs (AMD EPYC, AMD EPYC 9755, Intel Xeon).", "relaxations with a learned potential, and not DFT, 15 runs (319 atoms): 7 to 21 s each on one shared H100.", "HSE06 relaxation in our DFT code, 11 runs (319 to 320 atoms): 226 to 1,849 s each on 32 vCPUs (AMD EPYC, Intel Xeon).", "HSE06 single point with a search for lower states in our DFT code (320 atoms): 52 s on one H200.", "HSE06 single point with a search for lower states in our DFT code, 19 runs (319 atoms): 54 to 354 s each on one H100.", "HISS single point with a search for lower states in our DFT code, 8 runs (319 atoms): 68 to 215 s each on one H100.", "HISS single point with a search for lower states in our DFT code (320 atoms): 78 s on one H200.", "TASK single point with a search for lower states in our DFT code, 8 runs (319 atoms): 15 to 43 s each on one H100.", "TASK single point with a search for lower states in our DFT code (320 atoms): 158 s on 32 vCPUs (AMD EPYC).", "HSE06 single point with a search for lower states in our DFT code (319 atoms): 1,042 s on 60 vCPUs (AMD EPYC).", "r²SCAN relaxation in our DFT code (320 atoms): 11 s on one H100.", "HSE06 relaxation in our DFT code (640 atoms): 900 s on 60 vCPUs (AMD EPYC).", "HSE06 relaxation in our DFT code, 8 runs (639 atoms): 51 to 148 s each on one H100."]}